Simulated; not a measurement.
{"formula": "Mo2SeS3", "space_group": "P-6m2", "property": "Raman spectrum", "method": {"name": "harmonic modes at Γ, from force constants by displacements in r²SCAN+rVV10, and Born charges and Raman tensors by perturbation theory in r²SCAN, with Placzek's formula for a powder's areas at 532 nm and 300 K, off resonance", "program": "The DFT code, with our own scripts for the modes, their symmetries and their areas", "known_error": "In our tests on 40 insulators, half of 110 measured Raman lines were met within 1.4%, and nine in ten within 7%; the line of largest area was the one that is measured strongest in 8 of 10 crystals (whose spectra we took from memory), and no efficiency was set against a measured one."}, "notes": ["Strongest means of largest area. Widths aren't calculated, and a narrow line may stand taller.", "Only a few kinds of bond are examined in naming a mode's motion, so it may also stretch others.", "Polar modes are given at their transverse frequencies, with only the Raman area that is scattered within about 15 cm⁻¹ of those. Their longitudinal and oblique waves scatter at other frequencies, and are left out of the lines, the total and the shares."], "caution": "Some of these results are doubtful; see the notes after them.", "structure": {"cell": {"a": 3.204, "c": 25.206}, "sites": [["Mo", "1a", 0, 0, 0], ["Mo", "1b", 0, 0, 0.5], ["Mo", "2h", "1/3", "2/3", 0.2456], ["Se", "2h", "1/3", "2/3", 0.4328], ["S", "2g", 0, 0, 0.1843], ["S", "2g", 0, 0, 0.307], ["S", "2h", "1/3", "2/3", 0.0613]], "relaxed_in": "r²SCAN+rVV10", "starting_structure": "a calculated one from the Alexandria database"}, "values": {"lines_allowed_by_symmetry": 16, "strongest_line_cm-1": 413, "strongest_line_percent_of_area": 28, "strongest_line_efficiency_1e-9_per_cm_per_sr": 1600, "total_efficiency_1e-9_per_cm_per_sr": 5500, "lines": [{"frequency_cm-1": 19, "symmetry": "E′", "area_percent_of_strongest": null, "kinetic_energy_and_motion": "Mo 48%, Se 33%, S 19%"}, {"frequency_cm-1": 22, "symmetry": "E″", "area_percent_of_strongest": null, "kinetic_energy_and_motion": "Mo 60%, S 40%"}, {"frequency_cm-1": 30, "symmetry": "E′", "area_percent_of_strongest": null, "kinetic_energy_and_motion": "Mo 57%, S 35%"}, {"frequency_cm-1": 38, "symmetry": "A1′", "area_percent_of_strongest": null, "kinetic_energy_and_motion": "Mo 60%, S 40%"}, {"frequency_cm-1": 172, "symmetry": "E″", "area_percent_of_strongest": "<1", "kinetic_energy_and_motion": "Se 100%"}, {"frequency_cm-1": 248, "symmetry": "A1′", "area_percent_of_strongest": 98, "kinetic_energy_and_motion": "Se 100%; stretches Mo–Se"}, {"frequency_cm-1": 282, "symmetry": "E″", "area_percent_of_strongest": "<1", "kinetic_energy_and_motion": "S 100%; stretches Mo–S"}, {"frequency_cm-1": 282, "symmetry": "E′", "area_percent_of_strongest": "<1", "kinetic_energy_and_motion": "S 100%; stretches Mo–S"}, {"frequency_cm-1": 283, "symmetry": "E″", "area_percent_of_strongest": "<1", "kinetic_energy_and_motion": "S 100%; stretches Mo–S"}, {"frequency_cm-1": 294, "symmetry": "E′", "area_percent_of_strongest": 9, "kinetic_energy_and_motion": "Mo 62%, Se 38%; stretches Mo–Se"}, {"frequency_cm-1": 378, "symmetry": "E′", "area_percent_of_strongest": 91, "kinetic_energy_and_motion": "S 60%, Mo 40%; stretches Mo–S"}, {"frequency_cm-1": 378, "symmetry": "E″", "area_percent_of_strongest": "<1", "kinetic_energy_and_motion": "S 60%, Mo 40%; stretches Mo–S"}, {"frequency_cm-1": 379, "symmetry": "E′", "area_percent_of_strongest": 48, "kinetic_energy_and_motion": "S 60%, Mo 40%; stretches Mo–S"}, {"frequency_cm-1": 409, "symmetry": "A1′", "area_percent_of_strongest": 5, "kinetic_energy_and_motion": "S 100%; stretches Mo–S"}, {"frequency_cm-1": 413, "symmetry": "A1′", "area_percent_of_strongest": 100, "kinetic_energy_and_motion": "S 100%; stretches Mo–S"}, {"frequency_cm-1": 467, "symmetry": "A1′", "area_percent_of_strongest": "<1", "kinetic_energy_and_motion": "S 61%, Mo 39%; stretches Mo–S"}], "optical_modes_by_where_symmetry_allows_them": {"Raman": "5A1′ + 5E″", "infrared": "6A2″", "Raman and infrared": "6E′"}, "mean_electronic_permittivity": 12.13}, "ground_state": {"method": "r²SCAN+rVV10", "program": "dft", "energy_above_hull_meV_per_atom": 9, "magnetic_order": "none"}, "notes_on_the_results": {"notes": ["Its lines under 50 cm⁻¹ aren't counted among the strongest, in the shares or in the efficiencies. They lie close to the laser's own line, and their areas go nearly as the inverse square of an unsure frequency. As calculated, and in percent of the strongest line above 50 cm⁻¹, those areas are under 1 at 19, under 1 at 22, 23 at 30 and 1 at 38 cm⁻¹.", "The line at 248 cm⁻¹ is 98% as strong as the strongest, so a small error could make them change places.", "In the vibration at 413 cm⁻¹, with the largest move of an atom taken as 0.1 Å, the first-order changes of length include +0.04 to +0.06 Å for Mo–S (2.41 Å long).", "With a least direct gap of only 0.98 eV in r²SCAN+rVV10, the Raman strengths are rough, and in our test a gap of 1.2 eV gave ZnO the wrong strongest line. They grow fast as a gap narrows, so any error in the gap shows in them, and a laser of 2.33 eV that is near the real gap, or above it, gives other strengths, by resonance.", "The lowest frequency is too near zero to tell whether the crystal would distort, since for such a vibration a real one under 20 cm⁻¹ can't be told from an imaginary one.", "In its harmonic spectrum, by frozen waves, a mode at Γ or on the zone's boundary is too soft, beside the calculation's noise, to be sure of its frequency or that it's real.", "The remaining notes are on the crystal's structure and ground state.", "The crystal's relaxation began in space group P3m1 with 12 atoms in the primitive cell, and ended within 0.03 Å of the higher symmetry of space group P-6m2.", "At its size, the gap in r²SCAN+rVV10 is typically 20 to 40% too narrow, by our tests, and can be under half the real one."]}, "run_times": {"this_property": ["r²SCAN+rVV10 finite-difference Γ-point phonons with their ground state (12 atoms, 200 k-points): 2.1 min on 16 vCPUs (AMD EPYC).", "r²SCAN DFPT permittivity and Born charges with their ground state (12 atoms, 200 k-points, further k-points of its own for the field's response): 32 s on 16 vCPUs (AMD EPYC).", "r²SCAN DFPT Raman tensors and χ⁽²⁾ with their ground state (12 atoms, 49 k-points, 338-point k-mesh for the density and further k-points of its own for the field's response): 2.2 min on 16 vCPUs (AMD EPYC).", "Together these used 78 vCPU-minutes."]}}